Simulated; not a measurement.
{"formula": "Ba2Sn3Sb", "space_group": "Fmmm", "property": "Bader charges", "method": {"name": "r²SCAN, with Bader's analysis of the density", "program": "our DFT code", "known_error": "In our tests on over 100 crystals, our DFT code's and VASP's mean charges of an element differed by 0.01 e in the median, and by about 0.3 e at most, in perchlorates, where our DFT code's match a calculation with all the electrons."}, "notes": ["A Bader charge is not an oxidation state: in a salt it's usually smaller, and in an alloy it also counts how the atoms share the space.", "Our own script averages the atoms' charges, and gives any maximum of the density on a bond between two like atoms of a non-metal or metalloid to those atoms.", "Electrons between the atoms, as in an electride, count as an atom's unless the density has a maximum there.", "The values leave out spin–orbit coupling.", "The remaining notes are on the crystal's structure and ground state.", "r²SCAN puts grey tin, the reference for Sn, about 0.1 eV per atom too far below white tin, the metal (against the real difference in Mehl et al., arXiv:2010.07168). So a metal's formation energy can be about 0.1 eV too high for each Sn atom, as our fit to measured intermetallics also finds, with a wide scatter. That changes its energy above the hull only where elemental Sn is a competing phase."], "structure": {"cell": {"a": 9.741, "b": 10.172, "c": 17.798}, "sites": [["Ba", "8f", 0.25, 0.25, 0.25], ["Ba", "8g", 0.2434, 0, 0], ["Sn", "8i", 0, 0, 0.3355], ["Sn", "16m", 0, 0.2464, 0.4175], ["Sb", "8i", 0, 0, 0.168]], "relaxed_in": "r²SCAN", "starting_structure": "a calculated one from the Alexandria database"}, "values": {"mean_charges_e": {"Ba": 1.29, "Sn": -0.58, "Sb": -0.83}, "mean_basin_volumes_Å3": {"Ba": 30.9, "Sn": 39.0, "Sb": 41.8}}, "ground_state": {"method": "r²SCAN", "program": "our DFT code", "energy_above_hull_meV_per_atom": 111, "magnetic_order": "none"}, "run_times": {"this_property": ["Our DFT code, r²SCAN single point with Bader charges (12 atoms, 200 k-points): 30 s on 16 vCPUs (Intel Xeon)."]}}